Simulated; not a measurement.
{"material": "amorphous SiO₂/largely crystalline HfO₂ with an oxide layer of 50% Ac and 50% Zr", "family": "dipole layers between amorphous silica and largely crystalline hafnia", "design": {"dopant": "Zr", "codopant": "Ac", "share": 50}, "added_cations_1e14_per_cm2": {"Ac": 3.63, "Zr": 3.63}, "method": "Learned potentials made this structure. NEP89 quenched the two films, and PET-MAD relaxed them, and then, with every mass set to 25 u, melted the middle of the stack at 5000 K, held it at 3200 K for 4.5 ps, cooled it to 1400 K in 9 ps and then to 100 K, and relaxed it. r²SCAN at 500 eV (PAW, Γ point, dipole correction) then relaxed it for up to 12 steps, towards 0.12 eV/Å. Atoms tagged 0 stayed where the potentials put them, and those tagged 2 moved as one body. The undoped stacks' and crystalline oxides' values were calculated beforehand in the DFT code, with the same PAW files. A threshold shift is the vacuum step of a blank, which is the same stack with a layer of HfO₂, less this stack's.", "check_against_measurements": "This method missed its check: for six elements, differences between mean shifts were 0.32 V off, where 0.25 was allowed and predicting no change gives 0.44. That supports a large change's direction, and not its size. The other quantities are unchecked. No measured shift was compared for Ac. No measured shift was compared for Zr.", "limits": "There is no silicon channel, gate metal or fixed charge, and the layer was put at the interface by hand. The potentials have no explicit long-range electrostatics. PET-MAD's energies favour large dipoles more than r²SCAN's do, so it probably exaggerates differences between layers. The slab's free faces can set its gap. The melt's height is fixed by an assumed volume for each oxide, which the added thickness mostly repeats.", "note": "This is one small glass. Its step scatters from glass to glass by 0.6 to 1.2 V, depending on the layer, so only the mean of many is a prediction. A state's shares are as the DFT code divides it among the atoms, and another division would give other shares.", "zero_of_the_shifts": "The blank only adds HfO₂ to HfO₂, which should shift nothing, yet its vacuum step lies 0.26 ± 0.05 V from that of the stack with no layer, for an unknown cause. So the zero of these shifts is unsure by about that much, and those from the blank were mostly more negative than the measured ones.", "threshold_shift_of_all_cells_V": {"mean": -0.488, "standard_error": 0.071, "cells": 126, "mean_from_the_stack_with_no_layer": -0.225}, "r2SCAN": {"vacuum_step_hafnia_less_silica_eV": -0.644, "slab_gap_eV": 3.678, "highest_filled_state_shares": {"Si": 0.0, "O": 0.94, "Hf": 0.06, "Ac": 0.0, "Zr": 0.0}, "lowest_empty_state_shares": {"Si": 0.4, "O": 0.58, "Hf": 0.0, "Ac": 0.01, "Zr": 0.01}, "threshold_shift_V": -1.05, "largest_force_left_eV_per_angstrom": 0.064, "dopants": {"Ac": {"effective_coordination_number": 5.73, "oxygen_bond_angstrom": 2.517, "share_of_its_oxygens_on_Si": 0.5, "share_of_its_oxygens_on_Hf": 0.55}, "Zr": {"effective_coordination_number": 5.11, "oxygen_bond_angstrom": 2.053, "share_of_its_oxygens_on_Si": 0.4, "share_of_its_oxygens_on_Hf": 0.55}}, "Si_O_Si_bridges": 40, "oxygens_on_one_Si": 15, "O_O_bonds": 0}, "structure_from_the_learned_potentials": {"cell_angstrom": [10.5, 10.5, 30.0], "elements": "Si O O O O O Si O O O O O Si Si O Si O O O Si O O O Si O Si Si Si O O Si Si O Si Si Si O O O Si Si O Si O O Si O O O O O Si O Si O O O O Si O Si O Si O O O O O O O O O O O O O O O Hf Hf O O O O O Hf Hf Hf Hf O O O O O O O Hf O Hf Hf O Hf O Hf Hf O O O O O Hf O O O O O O Hf O O O Hf O O Hf Hf O Hf O O Hf O Hf Hf O Hf O O O O O O Hf Hf Ac Ac O O O O O O Ac Ac O Zr O O Zr O O O O Zr O Zr", "tags": "1101111100111111100001001000011101100010000010000010101010100010111001111112221212212121112122112122222122211121121221121211111222122122111222111111111111111111111111", "positions_angstrom": [[0.117, 2.021, 11.928], [3.078, 8.35, 12.966], [5.498, 1.942, 7.973], [5.6, 8.184, 12.018], [7.619, 1.583, 13.183], [4.635, 10.113, 10.645], [2.414, 6.644, 9.619], [3.212, 0.826, 12.542], [8.62, 5.064, 6.873], [3.021, 6.167, 8.18], [5.458, 1.879, 11.803], [7.624, 2.697, 10.652], [6.016, 9.292, 10.905], [7.025, 1.515, 11.699], [0.959, 1.843, 20.142], [0.519, 5.542, 14.984], [4.12, 5.99, 12.472], [2.45, 4.68, 5.97], [6.457, 4.384, 8.202], [3.416, 8.642, 6.434], [3.221, 0.674, 7.613], [8.129, 5.374, 9.568], [1.993, 8.897, 7.23], [6.089, 3.212, 7.151], [2.842, 1.798, 17.879], [8.752, 9.887, 7.495], [2.376, 6.126, 6.665], [6.188, 8.374, 7.985], [5.011, 3.895, 6.147], [3.563, 1.825, 10.066], [4.056, 7.572, 12.0], [4.203, 1.007, 11.295], [9.232, 0.253, 6.196], [7.48, 4.324, 10.624], [8.634, 2.534, 14.032], [0.744, 7.982, 7.757], [3.233, 3.182, 7.966], [9.786, 8.64, 7.668], [1.095, 7.558, 9.289], [7.53, 5.58, 7.989], [8.826, 3.444, 6.774], [0.48, 1.343, 7.813], [0.002, 1.269, 6.254], [3.533, 9.895, 5.404], [3.524, 7.499, 10.444], [3.462, 3.5, 6.366], [7.404, 2.807, 6.303], [4.726, 8.61, 7.368], [8.807, 0.345, 8.815], [3.287, 2.171, 5.46], [6.77, 4.894, 11.861], [3.953, 1.818, 8.515], [3.609, 3.386, 13.421], [2.821, 0.724, 6.007], [1.999, 5.369, 10.517], [9.991, 2.781, 5.847], [7.126, 10.456, 11.216], [9.069, 2.975, 8.316], [8.864, 7.469, 14.447], [6.768, 6.92, 7.567], [9.789, 1.638, 8.874], [0.836, 6.633, 6.827], [2.622, 2.094, 13.401], [7.237, 9.408, 7.321], [0.159, 0.548, 12.453], [10.34, 2.047, 10.334], [9.206, 1.928, 15.418], [3.229, 7.18, 5.753], [1.272, 0.677, 5.493], [9.269, 8.112, 15.949], [9.547, 5.968, 14.482], [6.369, 8.485, 9.572], [7.799, 3.722, 19.895], [1.062, 4.308, 19.566], [3.586, 1.795, 20.888], [10.061, 5.418, 24.547], [2.004, 5.424, 24.586], [7.572, 3.676, 22.778], [2.66, 2.932, 19.473], [0.856, 0.168, 24.167], [8.859, 9.224, 20.913], [10.098, 3.668, 22.59], [2.005, 8.917, 24.586], [6.212, 1.6, 20.451], [4.806, 5.43, 24.528], [0.077, 10.426, 20.539], [3.436, 8.923, 23.052], [9.881, 3.516, 20.364], [8.223, 3.549, 16.75], [9.02, 7.569, 18.442], [4.807, 1.929, 24.53], [2.964, 5.853, 20.926], [10.098, 7.17, 22.59], [4.847, 7.175, 22.569], [6.826, 2.282, 17.488], [4.68, 3.676, 19.126], [8.689, 5.426, 23.074], [1.877, 1.475, 14.633], [8.688, 1.926, 23.074], [0.856, 7.17, 24.168], [7.574, 7.178, 22.778], [6.097, 0.178, 24.162], [4.806, 8.927, 24.526], [0.968, 6.743, 20.818], [0.858, 3.669, 24.169], [2.318, 0.17, 22.768], [4.846, 3.673, 22.573], [4.197, 6.832, 18.48], [9.76, 5.49, 20.906], [4.78, 0.042, 18.452], [6.098, 3.677, 24.161], [9.018, 1.667, 20.897], [4.658, 0.274, 15.725], [7.246, 5.428, 24.591], [3.577, 8.946, 20.938], [2.32, 3.673, 22.771], [10.061, 8.926, 24.546], [7.689, 8.74, 19.366], [5.973, 5.725, 20.617], [2.008, 1.919, 24.586], [0.968, 8.704, 20.828], [6.098, 7.177, 24.158], [1.112, 6.966, 18.741], [4.482, 6.323, 15.799], [4.582, 7.142, 20.404], [7.859, 6.763, 16.926], [6.544, 7.981, 17.68], [3.437, 1.922, 23.054], [7.248, 1.929, 24.596], [7.57, 0.179, 22.78], [4.556, 5.077, 17.366], [7.246, 8.929, 24.592], [3.436, 5.425, 23.054], [4.766, 0.05, 20.423], [2.318, 7.173, 22.767], [8.688, 8.928, 23.072], [0.568, 4.147, 15.803], [4.74, 3.466, 16.081], [6.724, 5.049, 16.94], [4.845, 0.176, 22.573], [10.066, 1.92, 24.542], [10.096, 0.166, 22.587], [5.948, 3.784, 20.65], [7.761, 1.65, 19.204], [4.378, 8.619, 16.712], [1.12, 9.373, 13.716], [7.799, 3.763, 14.698], [7.318, 7.067, 14.841], [1.432, 5.631, 13.659], [0.14, 10.059, 18.514], [9.455, 8.37, 13.308], [9.654, 3.002, 12.833], [5.73, 5.001, 14.181], [0.736, 1.355, 16.773], [7.952, 10.384, 18.44], [4.792, 1.651, 17.01], [1.042, 6.624, 16.126], [5.971, 8.782, 20.364], [2.495, 4.783, 12.326], [1.575, 2.795, 12.232], [9.237, 5.203, 17.38], [9.458, 2.643, 18.234], [2.675, 4.425, 17.69], [0.248, 8.359, 17.44], [1.407, 9.468, 16.193], [0.861, 5.191, 17.699]]}, "structure_after_r2SCAN": {"cell_angstrom": [10.5, 10.5, 30.0], "elements": "Si O O O O O Si O O O O O Si Si O Si O O O Si O O O Si O Si Si Si O O Si Si O Si Si Si O O O Si Si O Si O O Si O O O O O Si O Si O O O O Si O Si O Si O O O O O O O O O O O O O O O Hf Hf O O O O O Hf Hf Hf Hf O O O O O O O Hf O Hf Hf O Hf O Hf Hf O O O O O Hf O O O O O O Hf O O O Hf O O Hf Hf O Hf O O Hf O Hf Hf O Hf O O O O O O Hf Hf Ac Ac O O O O O O Ac Ac O Zr O O Zr O O O O Zr O Zr", "tags": "1101111100111111100001001000011101100010000010000010101010100010111001111112221212212121112122112122222122211121121221121211111222122122111222111111111111111111111111", "positions_angstrom": [[0.091, 2.033, 11.928], [3.079, 8.338, 12.93], [5.498, 1.942, 7.973], [5.592, 8.198, 12.0], [7.618, 1.61, 13.199], [4.653, 10.14, 10.609], [2.412, 6.643, 9.624], [3.206, 0.82, 12.518], [8.62, 5.064, 6.873], [3.021, 6.167, 8.18], [5.466, 1.89, 11.783], [7.637, 2.704, 10.66], [6.021, 9.308, 10.905], [7.032, 1.524, 11.716], [0.926, 1.875, 20.158], [0.594, 5.565, 14.978], [4.14, 5.97, 12.401], [2.45, 4.68, 5.97], [6.457, 4.384, 8.202], [3.416, 8.642, 6.434], [3.221, 0.674, 7.613], [8.135, 5.376, 9.556], [1.993, 8.897, 7.23], [6.089, 3.212, 7.151], [2.808, 1.887, 17.92], [8.752, 9.887, 7.495], [2.376, 6.126, 6.665], [6.188, 8.374, 7.985], [5.011, 3.895, 6.147], [3.566, 1.838, 10.058], [4.058, 7.561, 11.971], [4.207, 1.018, 11.289], [9.232, 0.253, 6.196], [7.534, 4.338, 10.663], [8.628, 2.582, 14.04], [0.744, 7.982, 7.757], [3.233, 3.182, 7.966], [9.786, 8.64, 7.668], [1.095, 7.561, 9.286], [7.53, 5.58, 7.989], [8.826, 3.444, 6.774], [0.48, 1.343, 7.813], [0.002, 1.269, 6.254], [3.533, 9.895, 5.404], [3.538, 7.507, 10.404], [3.462, 3.5, 6.366], [7.404, 2.807, 6.303], [4.726, 8.61, 7.368], [8.807, 0.345, 8.815], [3.287, 2.171, 5.46], [6.851, 4.911, 11.908], [3.953, 1.818, 8.515], [3.588, 3.359, 13.416], [2.821, 0.724, 6.007], [1.985, 5.372, 10.509], [9.991, 2.781, 5.847], [7.132, 10.463, 11.23], [9.069, 2.975, 8.316], [8.881, 7.423, 14.43], [6.768, 6.92, 7.567], [9.789, 1.638, 8.874], [0.836, 6.633, 6.827], [2.599, 2.07, 13.397], [7.237, 9.408, 7.321], [0.082, 0.554, 12.42], [10.339, 2.076, 10.32], [9.204, 1.982, 15.426], [3.229, 7.18, 5.753], [1.272, 0.677, 5.493], [9.287, 8.092, 15.925], [9.622, 5.948, 14.45], [6.371, 8.501, 9.564], [7.754, 3.734, 19.928], [0.99, 4.328, 19.549], [3.55, 1.824, 20.914], [10.018, 5.437, 24.57], [1.961, 5.443, 24.609], [7.529, 3.695, 22.801], [2.631, 3.003, 19.511], [0.813, 0.187, 24.19], [8.82, 9.228, 20.932], [10.055, 3.687, 22.612], [1.962, 8.936, 24.609], [6.186, 1.611, 20.504], [4.762, 5.449, 24.551], [0.038, 10.451, 20.556], [3.393, 8.942, 23.075], [9.828, 3.534, 20.366], [8.186, 3.554, 16.768], [9.012, 7.579, 18.434], [4.764, 1.948, 24.553], [2.916, 5.867, 20.94], [10.055, 7.189, 22.613], [4.804, 7.194, 22.592], [6.788, 2.288, 17.508], [4.677, 3.69, 19.167], [8.646, 5.445, 23.097], [1.834, 1.438, 14.609], [8.645, 1.945, 23.097], [0.813, 7.19, 24.192], [7.531, 7.197, 22.802], [6.054, 0.197, 24.184], [4.762, 8.946, 24.549], [0.923, 6.774, 20.834], [0.814, 3.688, 24.192], [2.275, 0.189, 22.791], [4.802, 3.692, 22.596], [4.187, 6.9, 18.517], [9.72, 5.504, 20.934], [4.715, 0.088, 18.472], [6.055, 3.696, 24.184], [8.982, 1.671, 20.911], [4.654, 0.392, 15.733], [7.202, 5.446, 24.614], [3.545, 8.973, 20.974], [2.277, 3.692, 22.794], [10.018, 8.945, 24.569], [7.666, 8.73, 19.373], [5.928, 5.743, 20.669], [1.964, 1.938, 24.609], [0.935, 8.728, 20.874], [6.055, 7.196, 24.181], [1.082, 6.992, 18.763], [4.472, 6.361, 15.856], [4.559, 7.182, 20.429], [7.859, 6.768, 16.925], [6.545, 7.971, 17.694], [3.394, 1.941, 23.077], [7.205, 1.948, 24.619], [7.527, 0.198, 22.803], [4.563, 5.147, 17.426], [7.202, 8.948, 24.615], [3.393, 5.444, 23.077], [4.731, 0.083, 20.439], [2.274, 7.192, 22.79], [8.645, 8.947, 23.095], [0.688, 4.18, 15.8], [4.699, 3.539, 16.127], [6.715, 5.056, 16.993], [4.802, 0.195, 22.596], [10.022, 1.938, 24.565], [10.053, 0.185, 22.61], [5.923, 3.8, 20.699], [7.71, 1.655, 19.224], [4.372, 8.689, 16.707], [1.094, 9.378, 13.704], [7.781, 3.798, 14.708], [7.351, 6.994, 14.847], [1.527, 5.683, 13.664], [0.118, 10.051, 18.547], [9.426, 8.335, 13.281], [9.64, 3.039, 12.824], [5.687, 5.005, 14.238], [0.724, 1.368, 16.824], [7.909, 10.386, 18.482], [4.757, 1.731, 17.044], [1.058, 6.661, 16.131], [5.934, 8.809, 20.36], [2.516, 4.77, 12.316], [1.56, 2.776, 12.223], [9.256, 5.187, 17.338], [9.388, 2.644, 18.265], [2.694, 4.502, 17.778], [0.243, 8.368, 17.436], [1.416, 9.48, 16.22], [0.872, 5.222, 17.695]]}, "run_times": ["melt and quench of 2 cells with the learned potential PET-MAD, 64 runs (166 atoms): 3,029 to 5,940 s each on 4 vCPUs (AMD EPYC, Intel Xeon).", "r²SCAN relaxation, 128 runs (166 atoms): 300 to 3,095 s each on 16 vCPUs (AMD EPYC, Intel Xeon).", "HSE06 single point, 4 runs (166 atoms): 790 to 1,558 s each on 16 vCPUs (AMD EPYC, Intel Xeon)."]}